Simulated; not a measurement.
{"material": "amorphous SiO₂/largely crystalline HfO₂ with an oxide layer of 75% In and 25% Ta", "family": "dipole layers between amorphous silica and largely crystalline hafnia", "design": {"dopant": "Ta", "codopant": "In", "share": 75}, "added_cations_1e14_per_cm2": {"In": 5.44, "Ta": 1.81}, "method": "Learned potentials made this structure. NEP89 quenched the two films, and PET-MAD relaxed them, and then, with every mass set to 25 u, melted the middle of the stack at 5000 K, held it at 3200 K for 4.5 ps, cooled it to 1400 K in 9 ps and then to 100 K, and relaxed it. r²SCAN at 500 eV (PAW, Γ point, dipole correction) then relaxed it for up to 12 steps, towards 0.12 eV/Å. Atoms tagged 0 stayed where the potentials put them, and those tagged 2 moved as one body. The undoped stacks' and crystalline oxides' values were calculated beforehand in the DFT code, with the same PAW files. A threshold shift is the vacuum step of a blank, which is the same stack with a layer of HfO₂, less this stack's.", "check_against_measurements": "This method missed its check: for six elements, differences between mean shifts were 0.32 V off, where 0.25 was allowed and predicting no change gives 0.44. That supports a large change's direction, and not its size. The other quantities are unchecked. No measured shift was compared for In.", "limits": "There is no silicon channel, gate metal or fixed charge, and the layer was put at the interface by hand. The potentials have no explicit long-range electrostatics. PET-MAD's energies favour large dipoles more than r²SCAN's do, so it probably exaggerates differences between layers. The slab's free faces can set its gap. The melt's height is fixed by an assumed volume for each oxide, which the added thickness mostly repeats.", "note": "This is one small glass. Its step scatters from glass to glass by 0.6 to 1.2 V, depending on the layer, so only the mean of many is a prediction. A state's shares are as the DFT code divides it among the atoms, and another division would give other shares.", "zero_of_the_shifts": "The blank only adds HfO₂ to HfO₂, which should shift nothing, yet its vacuum step lies 0.26 ± 0.05 V from that of the stack with no layer, for an unknown cause. So the zero of these shifts is unsure by about that much, and those from the blank were mostly more negative than the measured ones. This layer's mean shift is negative from the blank and positive from the stack with no layer, so the calculation doesn't show which way it moves a threshold.", "threshold_shift_of_all_cells_V": {"mean": -0.159, "standard_error": 0.066, "cells": 127, "mean_from_the_stack_with_no_layer": 0.106}, "r2SCAN": {"vacuum_step_hafnia_less_silica_eV": -0.663, "slab_gap_eV": 2.374, "highest_filled_state_shares": {"Si": 0.0, "O": 0.95, "Hf": 0.05, "In": 0.0, "Ta": 0.0}, "lowest_empty_state_shares": {"Si": 0.04, "O": 0.55, "Hf": 0.04, "In": 0.36, "Ta": 0.0}, "threshold_shift_V": -0.733, "largest_force_left_eV_per_angstrom": 0.094, "dopants": {"In": {"effective_coordination_number": 3.95, "oxygen_bond_angstrom": 2.071, "share_of_its_oxygens_on_Si": 0.58, "share_of_its_oxygens_on_Hf": 0.42}, "Ta": {"effective_coordination_number": 5.16, "oxygen_bond_angstrom": 1.932, "share_of_its_oxygens_on_Si": 0.18, "share_of_its_oxygens_on_Hf": 0.82}}, "Si_O_Si_bridges": 40, "oxygens_on_one_Si": 16, "O_O_bonds": 0}, "structure_from_the_learned_potentials": {"cell_angstrom": [10.5, 10.5, 29.0], "elements": "Si O O Si O O O O O O O O O O Si O O O O Si O Si O Si O O O Si O O Si O Si Si O O O O O Si O O Si Si Si Si Si O O O O O O Si Si O O O Si Si Si Si O O O O O O Si Si O O O O Hf O O Hf Hf O O Hf O O O O O Hf Hf O O Hf Hf O O Hf O O O O O Hf O O O Hf Hf Hf O O Hf O O O Hf O O O O O O O O Hf O Hf Hf Hf Hf O O O O O O O O Hf Hf Hf Hf O O O O O O O O In O O Ta O O In In In O O O O O In Ta In", "tags": "1001111100110100100000001010110110011001000101000001100100111100111110012212212222211111122211212111212122211212122211221122112121112212122211111111111111111111111111", "positions_angstrom": [[5.584, 5.29, 9.819], [6.033, 1.217, 6.221], [3.886, 8.082, 8.537], [4.627, 3.397, 11.928], [1.672, 10.105, 11.533], [9.241, 4.466, 11.587], [10.309, 0.061, 9.734], [6.926, 4.519, 10.244], [4.447, 2.524, 7.947], [1.002, 2.716, 5.184], [10.059, 10.426, 13.631], [7.825, 0.234, 16.277], [8.086, 0.843, 7.906], [1.404, 8.201, 9.632], [3.244, 1.565, 8.477], [6.092, 9.52, 7.753], [5.023, 1.868, 11.546], [9.304, 9.105, 7.955], [6.905, 5.936, 5.949], [1.547, 9.244, 5.788], [5.449, 5.414, 8.2], [9.769, 4.477, 8.416], [0.288, 3.91, 7.316], [2.596, 6.413, 5.911], [1.782, 6.026, 15.28], [10.462, 9.365, 5.508], [5.661, 9.424, 15.043], [6.982, 0.121, 6.923], [4.45, 4.424, 10.647], [0.543, 2.731, 11.597], [2.14, 1.703, 5.799], [3.271, 3.093, 12.846], [4.818, 7.879, 11.164], [4.805, 9.402, 8.724], [7.857, 9.764, 5.855], [8.896, 3.331, 9.16], [3.358, 7.189, 11.116], [8.753, 5.523, 7.726], [1.642, 5.239, 5.313], [0.6, 10.152, 14.868], [5.622, 3.816, 6.048], [9.032, 7.354, 5.892], [8.516, 5.862, 6.162], [4.998, 8.159, 14.291], [4.952, 2.414, 6.397], [0.623, 9.333, 10.561], [9.152, 8.893, 6.32], [4.192, 6.049, 5.891], [2.104, 0.169, 5.247], [2.278, 7.878, 5.206], [9.487, 4.816, 5.301], [2.798, 2.021, 9.912], [9.981, 8.475, 11.327], [5.515, 5.344, 6.564], [2.284, 7.912, 8.288], [5.083, 9.34, 10.359], [2.138, 6.531, 7.466], [2.01, 1.713, 7.435], [8.875, 10.3, 8.974], [2.522, 6.346, 12.216], [0.324, 4.326, 11.116], [8.2, 3.654, 10.586], [3.814, 0.082, 8.315], [1.738, 9.137, 7.391], [0.296, 4.916, 9.607], [7.798, 9.969, 10.143], [5.172, 8.357, 12.662], [0.943, 8.613, 15.138], [1.968, 7.491, 14.62], [0.465, 4.179, 5.726], [3.65, 2.209, 5.449], [5.776, 6.786, 10.46], [7.326, 10.12, 23.75], [2.078, 3.109, 23.767], [7.204, 8.322, 19.648], [2.079, 10.113, 23.755], [4.522, 6.606, 23.816], [2.041, 8.317, 19.63], [5.951, 3.109, 22.276], [9.766, 3.112, 23.813], [7.326, 3.116, 23.743], [0.706, 10.114, 22.283], [9.768, 6.616, 23.807], [8.49, 9.862, 19.188], [6.063, 2.846, 15.384], [1.012, 3.299, 20.246], [9.121, 1.747, 19.074], [7.237, 1.309, 14.846], [7.171, 4.992, 19.528], [2.078, 6.616, 23.766], [4.522, 3.104, 23.811], [0.708, 3.115, 22.292], [4.891, 3.291, 17.338], [9.715, 5.955, 16.51], [10.091, 4.863, 21.998], [2.776, 4.377, 14.667], [2.115, 8.361, 21.803], [0.81, 10.015, 20.14], [6.049, 10.109, 20.09], [8.469, 7.889, 14.522], [7.363, 8.363, 21.798], [2.468, 4.975, 19.712], [10.089, 8.365, 21.992], [8.393, 6.872, 19.02], [2.118, 4.866, 21.81], [8.621, 8.364, 23.38], [3.37, 1.356, 23.389], [7.217, 1.28, 19.626], [1.069, 1.62, 18.13], [7.364, 4.871, 21.794], [9.672, 4.431, 15.351], [4.521, 10.106, 23.814], [9.114, 4.503, 19.122], [9.768, 10.114, 23.806], [8.618, 1.364, 23.377], [7.361, 1.364, 21.792], [3.784, 3.796, 18.855], [1.082, 4.781, 18.194], [10.09, 1.367, 21.993], [4.835, 1.357, 21.992], [3.083, 9.52, 18.469], [6.37, 4.527, 17.796], [4.84, 4.86, 22.001], [3.37, 8.356, 23.389], [5.734, 1.452, 18.055], [1.232, 2.013, 16.12], [8.618, 4.863, 23.381], [10.21, 6.403, 18.362], [5.952, 10.11, 22.281], [6.534, 3.102, 20.128], [10.016, 3.109, 16.759], [0.805, 6.564, 20.159], [2.114, 1.368, 21.804], [4.838, 8.357, 21.998], [3.252, 6.74, 19.422], [7.328, 6.615, 23.76], [6.343, 8.533, 17.788], [0.709, 6.614, 22.289], [5.957, 6.61, 22.286], [3.373, 4.857, 23.394], [10.322, 10.36, 18.489], [4.482, 4.785, 15.774], [3.551, 5.635, 13.245], [7.826, 4.935, 14.809], [5.818, 6.771, 14.599], [0.434, 8.329, 18.199], [8.787, 2.489, 14.412], [3.035, 2.831, 16.172], [0.085, 0.184, 16.329], [6.536, 0.603, 11.208], [3.471, 8.069, 14.798], [6.132, 6.618, 20.178], [6.028, 4.844, 14.608], [0.909, 3.54, 14.634], [1.624, 7.406, 13.036], [4.92, 10.032, 18.093], [7.401, 8.699, 16.002], [9.518, 1.73, 12.655], [5.766, 4.094, 12.901], [7.468, 0.23, 13.054], [7.958, 2.238, 11.323], [1.48, 5.188, 11.789], [1.756, 0.76, 14.569], [8.786, 8.908, 12.856], [10.438, 3.157, 18.755], [2.319, 1.492, 11.78]]}, "structure_after_r2SCAN": {"cell_angstrom": [10.5, 10.5, 29.0], "elements": "Si O O Si O O O O O O O O O O Si O O O O Si O Si O Si O O O Si O O Si O Si Si O O O O O Si O O Si Si Si Si Si O O O O O O Si Si O O O Si Si Si Si O O O O O O Si Si O O O O Hf O O Hf Hf O O Hf O O O O O Hf Hf O O Hf Hf O O Hf O O O O O Hf O O O Hf Hf Hf O O Hf O O O Hf O O O O O O O O Hf O Hf Hf Hf Hf O O O O O O O O Hf Hf Hf Hf O O O O O O O O In O O Ta O O In In In O O O O O In Ta In", "tags": "1001111100110100100000001010110110011001000101000001100100111100111110012212212222211111122211212111212122211212122211221122112121112212122211111111111111111111111111", "positions_angstrom": [[5.62, 5.289, 9.806], [6.033, 1.217, 6.221], [3.886, 8.082, 8.537], [4.685, 3.404, 11.896], [1.724, 10.111, 11.478], [9.27, 4.493, 11.573], [10.312, 0.068, 9.733], [6.968, 4.525, 10.21], [4.447, 2.524, 7.947], [1.002, 2.716, 5.184], [10.19, 10.438, 13.555], [7.956, 0.321, 16.282], [8.086, 0.843, 7.906], [1.4, 8.189, 9.623], [3.244, 1.565, 8.477], [6.092, 9.52, 7.753], [5.063, 1.863, 11.541], [9.304, 9.105, 7.955], [6.905, 5.936, 5.949], [1.547, 9.244, 5.788], [5.449, 5.414, 8.2], [9.769, 4.477, 8.416], [0.288, 3.91, 7.316], [2.596, 6.413, 5.911], [1.955, 6.111, 15.24], [10.462, 9.365, 5.508], [5.852, 9.49, 14.922], [6.982, 0.121, 6.923], [4.486, 4.416, 10.609], [0.591, 2.772, 11.586], [2.14, 1.703, 5.799], [3.34, 3.132, 12.822], [4.87, 7.88, 11.127], [4.805, 9.402, 8.724], [7.857, 9.764, 5.855], [8.929, 3.315, 9.16], [3.406, 7.204, 11.046], [8.753, 5.523, 7.726], [1.642, 5.239, 5.313], [0.757, 10.229, 14.772], [5.622, 3.816, 6.048], [9.032, 7.354, 5.892], [8.516, 5.862, 6.162], [5.161, 8.205, 14.234], [4.952, 2.414, 6.397], [0.644, 9.339, 10.548], [9.152, 8.893, 6.32], [4.192, 6.049, 5.891], [2.104, 0.169, 5.247], [2.278, 7.878, 5.206], [9.487, 4.816, 5.301], [2.81, 2.005, 9.923], [10.012, 8.473, 11.318], [5.515, 5.344, 6.564], [2.284, 7.912, 8.288], [5.114, 9.342, 10.338], [2.138, 6.531, 7.466], [2.01, 1.713, 7.435], [8.881, 10.3, 8.971], [2.576, 6.386, 12.165], [0.354, 4.354, 11.104], [8.233, 3.664, 10.581], [3.814, 0.082, 8.315], [1.738, 9.137, 7.391], [0.303, 4.941, 9.592], [7.807, 9.961, 10.132], [5.262, 8.377, 12.602], [1.135, 8.713, 15.102], [2.135, 7.574, 14.581], [0.465, 4.179, 5.726], [3.65, 2.209, 5.449], [5.83, 6.783, 10.439], [7.45, 10.275, 23.652], [2.202, 3.264, 23.67], [7.32, 8.469, 19.562], [2.202, 10.268, 23.658], [4.645, 6.76, 23.719], [2.119, 8.46, 19.537], [6.074, 3.264, 22.178], [9.889, 3.267, 23.716], [7.449, 3.271, 23.646], [0.829, 10.269, 22.186], [9.891, 6.771, 23.71], [8.599, 10.014, 19.126], [6.201, 2.927, 15.333], [1.134, 3.444, 20.143], [9.226, 1.91, 18.982], [7.334, 1.341, 14.83], [7.289, 5.145, 19.414], [2.202, 6.771, 23.668], [4.645, 3.258, 23.714], [0.831, 3.27, 22.195], [5.009, 3.422, 17.28], [9.87, 6.053, 16.377], [10.214, 5.018, 21.9], [2.904, 4.452, 14.612], [2.238, 8.516, 21.706], [0.895, 10.165, 20.043], [6.148, 10.26, 20.005], [8.64, 7.972, 14.605], [7.486, 8.518, 21.701], [2.563, 5.141, 19.618], [10.213, 8.52, 21.894], [8.454, 7.04, 18.781], [2.241, 5.021, 21.713], [8.744, 8.519, 23.283], [3.494, 1.511, 23.291], [7.339, 1.435, 19.545], [1.167, 1.753, 18.035], [7.488, 5.026, 21.697], [9.804, 4.519, 15.245], [4.645, 10.261, 23.716], [9.24, 4.684, 19.034], [9.891, 10.269, 23.709], [8.741, 1.519, 23.28], [7.485, 1.519, 21.694], [3.901, 3.98, 18.769], [1.199, 4.918, 18.085], [10.213, 1.522, 21.896], [4.958, 1.512, 21.894], [3.143, 9.689, 18.389], [6.508, 4.664, 17.674], [4.963, 5.015, 21.903], [3.494, 8.51, 23.292], [5.842, 1.605, 17.983], [1.343, 2.11, 16.031], [8.741, 5.018, 23.283], [10.305, 6.543, 18.233], [6.076, 10.264, 22.184], [6.656, 3.26, 20.022], [10.133, 3.227, 16.673], [0.892, 6.707, 20.045], [2.238, 1.523, 21.706], [4.962, 8.512, 21.901], [3.349, 6.901, 19.333], [7.451, 6.77, 23.662], [6.373, 8.689, 17.748], [0.832, 6.769, 22.191], [6.08, 6.765, 22.188], [3.497, 5.012, 23.296], [10.421, 10.509, 18.4], [4.616, 4.859, 15.693], [3.642, 5.677, 13.152], [7.967, 4.978, 14.664], [5.965, 6.812, 14.524], [0.522, 8.475, 18.102], [8.9, 2.492, 14.381], [3.156, 2.902, 16.112], [0.244, 0.288, 16.221], [6.584, 0.598, 11.232], [3.64, 8.139, 14.755], [6.268, 6.763, 20.084], [6.162, 4.874, 14.527], [1.04, 3.624, 14.561], [1.75, 7.48, 13.006], [4.991, 10.21, 18.096], [7.511, 8.776, 16.035], [9.564, 1.72, 12.606], [5.845, 4.115, 12.831], [7.603, 0.26, 13.034], [7.984, 2.255, 11.315], [1.484, 5.256, 11.782], [1.881, 0.864, 14.416], [8.876, 8.907, 12.884], [10.553, 3.313, 18.663], [2.363, 1.495, 11.821]]}, "run_times": ["melt and quench of 2 cells with the learned potential PET-MAD, 64 runs (166 atoms): 2,047 to 6,101 s each on 4 vCPUs (AMD EPYC, Intel Xeon).", "r²SCAN relaxation, 128 runs (166 atoms): 127 to 1,337 s each on 16 vCPUs (AMD EPYC, Intel Xeon).", "HSE06 single point, 4 runs (166 atoms): 655 to 1,292 s each on 16 vCPUs (AMD EPYC, Intel Xeon)."]}